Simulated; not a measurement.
{"material": "amorphous AlDyO₃ on GaN", "family": "amorphous insulators on GaN and silicon carbide", "design": {"channel": "GaN", "host": "Al", "guest": "Dy", "share": 0.5, "nitrogen": 0}, "what": "one cell of amorphous AlDyO₃", "formula": "Al22Dy22O66", "method": "Quenched from the melt with the learned potential PET-MAD, which also gave the vibrations, and relaxed with its cell in r²SCAN (our DFT code). The gap with vibrations is from one snapshot, so its difference from the gap at rest is noisy. A gap is at Γ. It passes over one filled level for every 20 anions, and up to as many empty ones that are spread over fewer than ten atoms. The optical permittivity is from r²SCAN in VASP.", "check_against_measurements": {"summary": "Barriers for holes were compared with 18 photoemission values from three groups, mostly of simple oxides on GaN. A change of insulator within one group's values was 0.63 eV off, against 1.03 eV for predicting no change, but among the metal oxides alone it was hardly better than predicting no change. Barriers for electrons failed the same check (1.6 eV off, no better than no change), and oxynitrides, the interface's own dipole and the other properties are unchecked.", "properties": {"barrier for holes": {"bar": "missed, with an error in a change of 0.63 eV, where 0.5 was allowed and predicting no change gives 1.03", "least_change_taken_as_resolved": "0.65 eV"}}, "failed": {"barrier for electrons": "an error in a change of 1.63 eV, against a bar of 0.50 and 1.60 for predicting no change"}}, "known_limit": "Against 12 measured cases on GaN and SiC, ten of this method's conduction edges were within about 0.8 eV, as often high as low. MgO's was about 3 eV too low, and that of an oxide of Al and Ti 1.5 eV too high. So a change in the barrier for electrons between insulators was no better than predicting none. Where our DFT code holds a lanthanide's 4f shell in the core, it uses pslibrary's PAW files with an added f projector. That projector was set by agreement with VASP, so a repeat in VASP isn't wholly independent.", "caveats": ["The learned potential treated Dy as Y. DFT has Dy with its 4f shell in the core, so the edges leave out any 4f levels.", "By our own rule, a cell is partly crystallised if its cations' strongest Bragg peak is over half a perfect crystal's. Glassy ones have 0.15 to 0.4 of it, and some lie between.", "The hybrid's gaps of these glasses can miss those of real films by about 2 eV either way. Silica's is 9.9 eV against a measured 8.9 (Afanas'ev and Stesmans, 2000), and MgO's barriers on GaN are 2.3 eV for holes and 0.1 for electrons, against a measured 1.2 and 2.8 (Supardan and colleagues, 2019)."], "quench_ps": 13.8, "partly_crystallised": false, "density_g_cm3": 5.778, "optical_permittivity_zz": 3.22, "gap_ev": {"r2scan": 4.05, "hse06": 5.063, "dielectric_dependent_pbe0": 6.363, "dielectric_dependent_pbe0_with_vibrations": 6.271}, "cations": {"Al": {"anions_around": 4.318, "median_bond_angstrom": 1.78}, "Dy": {"anions_around": 6.182, "median_bond_angstrom": 2.298}}, "largest_force_left_ev_angstrom": 0.023, "structure_from_learned_potential": {"lattice_angstrom": [[11.516, 0.0, 0.0], [0.0, 11.516, 0.0], [0.0, 0.0, 11.516]], "sites_fractional": [["O", 0.7513, 0.3221, 0.0748], ["Al", 0.0802, 0.2469, 0.2681], ["O", 0.5758, 0.1235, 0.0533], ["O", 0.1143, 0.626, 0.3325], ["Al", 0.8712, 0.5169, 0.7433], ["O", 0.2131, 0.965, 0.7671], ["Al", 0.8717, 0.7173, 0.5358], ["O", 0.7785, 0.8158, 0.6072], ["O", 0.9262, 0.7154, 0.2071], ["Dy", 0.0257, 0.6426, 0.0297], ["O", 0.1704, 0.158, 0.1848], ["Dy", 0.2335, 0.3449, 0.6144], ["O", 0.7552, 0.2578, 0.4584], ["Dy", 0.4666, 0.632, 0.4998], ["O", 0.6043, 0.487, 0.5929], ["O", 0.2641, 0.2061, 0.4526], ["O", 0.808, 0.029, 0.4672], ["Dy", 0.8277, 0.8731, 0.1153], ["Al", 0.2548, 0.6644, 0.2902], ["O", 0.5484, 0.0422, 0.8152], ["O", 0.85, 0.1435, 0.6667], ["Al", 0.5291, 0.1627, 0.1922], ["Al", 0.0664, 0.4916, 0.3802], ["O", 0.9099, 0.5887, 0.6107], ["Dy", 0.5288, 0.9338, 0.9712], ["O", 0.8064, 0.3908, 0.6948], ["O", 0.9042, 0.7735, 0.9764], ["O", 0.1381, 0.7387, 0.8938], ["Al", 0.8614, 0.1071, 0.8147], ["Dy", 0.6169, 0.4496, 0.1473], ["O", 0.5498, 0.7514, 0.3873], ["O", 0.3909, 0.4398, 0.498], ["Dy", 0.5792, 0.7701, 0.202], ["O", 0.3449, 0.5389, 0.2471], ["O", 0.222, 0.8007, 0.2233], ["Dy", 0.8517, 0.1046, 0.2966], ["O", 0.4222, 0.0955, 0.2817], ["Dy", 0.1102, 0.377, 0.8991], ["O", 0.986, 0.2524, 0.968], ["Al", 0.72, 0.1758, 0.0236], ["O", 0.7518, 0.2012, 0.8719], ["Al", 0.3975, 0.1282, 0.4274], ["Dy", 0.4061, 0.4444, 0.8558], ["O", 0.9458, 0.2495, 0.1967], ["O", 0.7125, 0.8892, 0.2719], ["O", 0.6486, 0.4261, 0.3462], ["O", 0.4688, 0.5192, 0.0377], ["Dy", 0.6739, 0.8764, 0.4557], ["Al", 0.1415, 0.1, 0.4582], ["O", 0.5025, 0.2449, 0.4555], ["O", 0.1455, 0.3793, 0.3067], ["O", 0.413, 0.3118, 0.6897], ["O", 0.2182, 0.6233, 0.0806], ["Al", 0.7392, 0.1421, 0.5623], ["Dy", 0.7849, 0.4521, 0.4888], ["O", 0.9714, 0.9702, 0.2163], ["O", 0.4886, 0.3108, 0.2132], ["O", 0.2741, 0.4049, 0.9946], ["O", 0.7052, 0.6097, 0.1937], ["O", 0.9132, 0.4943, 0.3478], ["O", 0.1848, 0.9654, 0.0438], ["O", 0.6615, 0.8304, 0.0385], ["Dy", 0.4706, 0.1258, 0.6797], ["Al", 0.6324, 0.2773, 0.3667], ["O", 0.027, 0.1664, 0.3875], ["O", 0.6162, 0.8213, 0.7892], ["Al", 0.4799, 0.753, 0.7678], ["Dy", 0.0508, 0.8208, 0.3135], ["Al", 0.9091, 0.3344, 0.0746], ["O", 0.4488, 0.7777, 0.6203], ["O", 0.1952, 0.7571, 0.6594], ["O", 0.6252, 0.2439, 0.645], ["O", 0.9826, 0.8218, 0.7315], ["O", 0.1946, 0.9705, 0.3949], ["O", 0.0952, 0.0663, 0.5982], ["Al", 0.3237, 0.516, 0.0905], ["Dy", 0.9288, 0.9605, 0.6093], ["Al", 0.6248, 0.5283, 0.7454], ["Dy", 0.27, 0.798, 0.0154], ["O", 0.3129, 0.7087, 0.4273], ["O", 0.2347, 0.4737, 0.7546], ["O", 0.6604, 0.1632, 0.2714], ["Dy", 0.3408, 0.3667, 0.3282], ["O", 0.9779, 0.8134, 0.4848], ["O", 0.8242, 0.0714, 0.0658], ["O", 0.7515, 0.5983, 0.7904], ["O", 0.3984, 0.0275, 0.5365], ["O", 0.6314, 0.0234, 0.5991], ["Al", 0.1301, 0.835, 0.777], ["Al", 0.6509, 0.9587, 0.7368], ["Al", 0.8327, 0.6187, 0.2825], ["Dy", 0.8125, 0.7812, 0.82], ["O", 0.9802, 0.4651, 0.0536], ["O", 0.0003, 0.5213, 0.8197], ["O", 0.0046, 0.0629, 0.8383], ["O", 0.7837, 0.6627, 0.4239], ["O", 0.4925, 0.5991, 0.7711], ["O", 0.7892, 0.9719, 0.798], ["Al", 0.5086, 0.3601, 0.575], ["Al", 0.7035, 0.3014, 0.7653], ["O", 0.1109, 0.4669, 0.5286], ["O", 0.6021, 0.3998, 0.827], ["Al", 0.1281, 0.0897, 0.7497], ["Dy", 0.1091, 0.5974, 0.6745], ["Dy", 0.037, 0.0833, 0.0533], ["Dy", 0.292, 0.8619, 0.5437], ["O", 0.4053, 0.8097, 0.8853], ["Dy", 0.2727, 0.9899, 0.2095], ["O", 0.1719, 0.2357, 0.7623], ["O", 0.4281, 0.8832, 0.1262]]}, "structure_after_r2scan": {"lattice_angstrom": [[11.416, 0.187, 0.122], [0.187, 11.376, -0.044], [0.122, -0.044, 11.566]], "sites_fractional": [["O", 0.7552, 0.3255, 0.0789], ["Al", 0.0823, 0.2571, 0.2653], ["O", 0.5813, 0.1189, 0.0539], ["O", 0.1096, 0.6309, 0.3118], ["Al", 0.8647, 0.5061, 0.7354], ["O", 0.1969, 0.9526, 0.7493], ["Al", 0.866, 0.7227, 0.547], ["O", 0.7693, 0.8279, 0.6158], ["O", 0.921, 0.734, 0.2221], ["Dy", 0.0411, 0.6529, 0.0726], ["O", 0.1731, 0.1622, 0.1847], ["Dy", 0.2311, 0.3442, 0.6174], ["O", 0.7543, 0.2502, 0.4525], ["Dy", 0.4559, 0.6312, 0.4798], ["O", 0.5995, 0.489, 0.5894], ["O", 0.2616, 0.2081, 0.4523], ["O", 0.8266, 0.0228, 0.4744], ["Dy", 0.831, 0.8861, 0.117], ["Al", 0.2534, 0.6701, 0.273], ["O", 0.5655, 0.0336, 0.8009], ["O", 0.8234, 0.1379, 0.6851], ["Al", 0.5359, 0.1519, 0.1953], ["Al", 0.0666, 0.5007, 0.3761], ["O", 0.8957, 0.5835, 0.6049], ["Dy", 0.5383, 0.9313, 0.955], ["O", 0.8044, 0.3825, 0.6782], ["O", 0.9176, 0.7708, 0.994], ["O", 0.1424, 0.7337, 0.9127], ["Al", 0.8467, 0.0914, 0.8421], ["Dy", 0.6208, 0.452, 0.1551], ["O", 0.5438, 0.7527, 0.3725], ["O", 0.3868, 0.439, 0.5016], ["Dy", 0.5811, 0.771, 0.1899], ["O", 0.3607, 0.5363, 0.256], ["O", 0.207, 0.8152, 0.2177], ["Dy", 0.8606, 0.1208, 0.317], ["O", 0.4277, 0.0866, 0.2849], ["Dy", 0.1137, 0.3849, 0.8985], ["O", 0.9934, 0.2599, 0.9701], ["Al", 0.7198, 0.1823, 0.0227], ["O", 0.7431, 0.2085, 0.8757], ["Al", 0.3961, 0.1237, 0.4295], ["Dy", 0.4047, 0.4405, 0.8497], ["O", 0.947, 0.2564, 0.1954], ["O", 0.7018, 0.8933, 0.2612], ["O", 0.6447, 0.427, 0.3517], ["O", 0.4827, 0.5177, 0.0401], ["Dy", 0.6712, 0.8692, 0.4441], ["Al", 0.1364, 0.1096, 0.4619], ["O", 0.4985, 0.2411, 0.4532], ["O", 0.1489, 0.3881, 0.2983], ["O", 0.4091, 0.3091, 0.6889], ["O", 0.2436, 0.6347, 0.1063], ["Al", 0.7374, 0.1341, 0.5606], ["Dy", 0.7801, 0.446, 0.4892], ["O", 0.9684, 0.9851, 0.2167], ["O", 0.4992, 0.3041, 0.2234], ["O", 0.2782, 0.4157, 0.9977], ["O", 0.7102, 0.6112, 0.199], ["O", 0.9104, 0.5052, 0.3522], ["O", 0.1959, 0.9777, 0.0368], ["O", 0.6774, 0.824, 0.0217], ["Dy", 0.475, 0.1194, 0.6759], ["Al", 0.6261, 0.2754, 0.3611], ["O", 0.0279, 0.1877, 0.3904], ["O", 0.6133, 0.8085, 0.7869], ["Al", 0.4743, 0.7512, 0.7591], ["Dy", 0.048, 0.8355, 0.3278], ["Al", 0.913, 0.3445, 0.0749], ["O", 0.4484, 0.7723, 0.6103], ["O", 0.2091, 0.7388, 0.6743], ["O", 0.6206, 0.2413, 0.6332], ["O", 0.9825, 0.7914, 0.7417], ["O", 0.1853, 0.9757, 0.3978], ["O", 0.0829, 0.0813, 0.5996], ["Al", 0.3403, 0.5141, 0.0974], ["Dy", 0.9303, 0.9561, 0.6353], ["Al", 0.6194, 0.5245, 0.7426], ["Dy", 0.2784, 0.8058, 0.0141], ["O", 0.2992, 0.7188, 0.4165], ["O", 0.2307, 0.4736, 0.754], ["O", 0.6702, 0.1574, 0.2682], ["Dy", 0.3423, 0.3648, 0.3351], ["O", 0.9867, 0.8059, 0.5051], ["O", 0.8334, 0.0687, 0.0192], ["O", 0.7459, 0.5883, 0.7937], ["O", 0.3897, 0.0239, 0.5393], ["O", 0.629, 0.016, 0.5845], ["Al", 0.13, 0.818, 0.787], ["Al", 0.6657, 0.9331, 0.7144], ["Al", 0.83, 0.6318, 0.291], ["Dy", 0.8068, 0.7649, 0.8515], ["O", 0.9848, 0.4769, 0.0569], ["O", 0.9947, 0.5035, 0.8046], ["O", 0.9986, 0.0591, 0.8334], ["O", 0.7789, 0.691, 0.427], ["O", 0.4846, 0.5973, 0.7763], ["O", 0.7924, 0.9527, 0.8008], ["Al", 0.507, 0.3585, 0.5761], ["Al", 0.7088, 0.2861, 0.7509], ["O", 0.1136, 0.4735, 0.5202], ["O", 0.599, 0.3904, 0.8123], ["Al", 0.1228, 0.0911, 0.7483], ["Dy", 0.0957, 0.5979, 0.6687], ["Dy", 0.0405, 0.0902, 0.052], ["Dy", 0.2805, 0.8618, 0.5533], ["O", 0.4011, 0.8243, 0.8729], ["Dy", 0.2728, 0.9946, 0.2094], ["O", 0.1758, 0.2327, 0.7679], ["O", 0.4334, 0.8839, 0.1165]]}, "run_times": ["r²SCAN and HSE06 on the channel's crystal in our DFT code (4 atoms): 11 s on 16 vCPUs (Intel Xeon).", "melt, quench and vibrations of the glass with PET-MAD, 6 runs (110 atoms): 908 to 1,233 s each on 4 vCPUs (Intel Xeon).", "r²SCAN relaxation of the glass in our DFT code, 6 runs (110 atoms): 151 to 735 s each on 16 vCPUs (AMD EPYC, Intel Xeon).", "levels of the glass in our DFT code, once with HSE06 and twice with dielectric-dependent PBE0, 6 runs (110 atoms): 207 to 403 s each on 16 vCPUs (AMD EPYC, Intel Xeon).", "melt and quench of the insulator on the channel with PET-MAD, 10 runs (292 atoms): 682 to 1,848 s each on 16 vCPUs (AMD EPYC, Intel Xeon).", "r²SCAN relaxation of the stack in our DFT code, 10 runs (382 atoms): 296 to 833 s each on 16 vCPUs (AMD EPYC, Intel Xeon)."]}